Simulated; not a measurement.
{"formula": "Cs3NaCu2Cl6", "space_group": "P-3m1", "property": "relaxed structure and formation energy", "method": {"name": "r²SCAN+rVV10", "program": "our DFT code"}, "notes": ["A learned potential took the relaxation's first steps, and DFT finished it. No distortion of lower symmetry was looked for, except any that an order of spins or orbitals brings, so the crystal may be unstable against one.", "The hull is built from a list of measured and predicted phases of these elements, in the same method. Most of those were relaxed by a learned potential and then loosely by DFT, which in a few left the potential's cell as it was.", "In our tests the cohesive energies of 22 transition metals missed by 0.4 eV per atom on average, and a compound carries its elements' errors in proportion.", "A label such as Cs1 counts that element's sites, in the structure's order.", "The formation energy is relative to bcc Cs, bcc Na, fcc Cu and Cl₂ molecules.", "Our list of phases has no other structure of this formula, so none was compared.", "r²SCAN binds monovalent Cu in halides too weakly against divalent Cu and the metal, by 0.3 to 0.5 eV for each Cu atom in our tests against measurement. So it makes the real CuCl, CuBr and CuI unstable, and halides with less Cu too stable.", "r²SCAN+rVV10 puts Cu's and Ag's filled d levels too high, so such a compound's gap is typically 1 to 2 eV too narrow, and can close."], "values": {"formation_energy_eV_per_atom": -1.662, "energy_above_hull_meV_per_atom": 96, "cohesive_energy_eV_per_atom": 3.3, "band_gap_eV": 2.29, "gap_is_direct": true, "least_direct_gap_eV": 2.29, "density_g_per_cm3": 2.98, "volume_Å3_per_atom": 35.35, "magnetic_order": "none", "dimensions_of_bonding": 3, "is_polar": false, "nearest_neighbours_Å": {"Cu–Cl": 2.2, "Na–Cl": 2.75, "Cs–Cu": 3.33, "Cs–Cl": 3.38}, "neighbours": {"Cs1": "6 Cl at 3.38 Å", "Cs2": "1 Cu at 3.33 Å and 9 Cl (6 at 3.75 and 3 at 3.87 Å)", "Na": "6 Cl at 2.75 Å [NaCl₆ octahedron, angles 84 to 96°]", "Cu": "3 Cl at 2.20 Å and 1 Cs at 3.33 Å [CuCl₃ trigonal plane]", "Cl": "1 Cu at 2.20 Å, 1 Na at 2.75 Å and 4 Cs (1 at 3.38, 2 at 3.75 and 1 at 3.87 Å)"}, "lowest_mixture_of_other_formulas": [{"formula": "Cs3Cu3Cl8", "space_group": "C2/c", "share_of_atoms": 0.467, "formation_energy_eV_per_atom": -1.496, "structure_is_by_analogy": true}, {"formula": "CsCl", "space_group": "Pm-3m", "share_of_atoms": 0.3, "formation_energy_eV_per_atom": -2.341, "structure_is_from": "the Materials Project"}, {"formula": "NaCl", "space_group": "Fm-3m", "share_of_atoms": 0.167, "formation_energy_eV_per_atom": -2.147, "structure_is_from": "the Materials Project"}, {"formula": "Cu", "share_of_atoms": 0.067}], "energy_above_that_mixture_meV_per_atom": 96}, "structure": {"cell": {"a": 7.473, "c": 8.772}, "sites": [["Cs", "1a", 0, 0, 0], ["Cs", "2d", "1/3", "2/3", 0.336], ["Na", "1b", 0, 0, 0.5], ["Cu", "2d", "1/3", "2/3", 0.7151], ["Cl", "6i", 0.1638, 0.8362, 0.6993]], "relaxed_in": "r²SCAN+rVV10", "before_relaxation": {"source": "a calculated one from the Alexandria database", "space_group": "P-3m1", "cell": {"a": 7.621, "c": 8.978}, "sites": [["Cs", "1a", 0, 0, 0], ["Cs", "2d", "1/3", "2/3", 0.3336], ["Na", "1b", 0, 0, 0.5], ["Cu", "2d", "1/3", "2/3", 0.7163], ["Cl", "6i", 0.1649, 0.8351, 0.7033]]}}, "repeats": [{"of": "relaxation and ground state", "report": ["VASP relaxed Cs₃NaCu₂Cl₆ again in r²SCAN+rVV10, from our DFT code's structure but with its own starting spins, with VASP's own PAW files and energies of the elements. Our DFT code's values are in brackets.", "It has space group P-3m1, with a = 7.469 Å (7.473 Å), c = 8.765 Å (8.772 Å), and no atom shifted by more than 0.005 Å within the cell.", "Formation energy: −1.661 eV per atom (−1.662).", "Volume: 35.28 Å³ per atom (35.35).", "Gap: 2.28 eV (2.29)."], "run_times": {"this_calculation": ["The learned potential PET-OMat, finite-difference Hessian to precondition DFT's relaxation, 2 runs (12 atoms): 7 to 10 s each on 4 vCPUs (AMD EPYC)."]}}], "notes_on_the_results": {"notes": ["Through its 6 Cl, Na shares corners with 6 Cu. Through its 3 Cl, Cu shares corners with 3 Na. That count leaves out Cs.", "No moments survive from a start with parallel spins.", "The band gap is direct, at Γ. The valence bands are as high at A, to within 0.01 eV."], "on_the_method": {"known_error": "On compounds with a large volume per atom in our tests, it missed measured formation enthalpies by 0.06 eV per atom and volumes by 1.7% on average. Its competing phases and elements may have used any of our builds. Put on one zero, their energies agreed within 0.13 meV per atom in nine of ten, but about one magnetic run in fifty ended in another state."}}, "run_times": {"relaxation_and_ground_state": ["The learned potential PET-MAD, first guess at the structure, which DFT may not use (12 atoms): 14 s on 4 vCPUs (AMD EPYC).", "Our DFT code, r²SCAN+rVV10 single point (12 atoms, 18 k-points, spin-polarised): 20 s on 4 vCPUs (Intel Xeon).", "Our DFT code, r²SCAN+rVV10 relaxation (12 atoms, 18 k-points, 7 steps): 24 s on 4 vCPUs (Intel Xeon).", "Our DFT code, r²SCAN+rVV10 relaxation (12 atoms, 5×5×5 k-mesh, 2 steps): 9 s on 16 vCPUs (Intel Xeon).", "Our DFT code, r²SCAN+rVV10 single point with band energies, 2 runs (12 atoms, 3×3×3 k-mesh): 17 s (bands at 6 k-points) and 20 s (bands at 25 k-points) on 4 vCPUs (Intel Xeon).", "Together these used 8.7 vCPU-minutes."]}}